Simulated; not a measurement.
{"formula": "HfRhPd2", "space_group": "P4/mmm", "property": "plasma frequency and Fermi velocity", "method": {"name": "r²SCAN", "program": "The DFT code and BoltzTraP2 26.3.1", "known_error": "In our tests on 28 metals, its plasma frequencies missed the measured ones by 13% in the median and were mostly too high, most of all in the magnets Fe and FeSn, at 1.7 and 2.6 times the measured."}, "notes": ["BoltzTraP2 interpolated the bands from 294 irreducible k-points. The sums over the Fermi surface are at 300 K, without spin–orbit coupling. The plasma frequency is Drude's, unscreened. All electrons are taken to have one mean free path λ, which isn't calculated. Correlations that make electrons heavier are left out."], "values": {"plasma_frequency_eV": 4.28, "rms_fermi_velocity_1e5_m_per_s": 3.79, "resistivity_times_mean_free_path_1e-16_ohm_m2": 11.7, "lowest_plasma_frequency_eV": 4.0, "highest_plasma_frequency_eV": 4.79, "resistivity_times_mean_free_path_along_best_axis_1e-16_ohm_m2": 8.78, "resistivity_times_mean_free_path_along_worst_axis_1e-16_ohm_m2": 14.1}, "structure": {"cell": {"a": 3.92, "c": 4.036}, "sites": [["Hf", "1a", 0, 0, 0], ["Rh", "1c", 0.5, 0.5, 0], ["Pd", "2e", 0, 0.5, 0.5]], "relaxed_in": "r²SCAN", "starting_structure": "a calculated one from the Alexandria database"}, "ground_state": {"method": "r²SCAN", "program": "dft", "energy_above_hull_meV_per_atom": 29, "magnetic_order": "none"}, "notes_on_the_results": {"notes": ["The plasma frequency is 4.00 eV in the ab plane and 4.79 along c, with a root mean square of 4.28. On their own k-mesh, these sums have 0.76 states per eV and atom at the Fermi level.", "The resistivity times λ is 14.1 × 10⁻¹⁶ Ω m² in the ab plane and 8.78 along c, with a harmonic mean of 11.7."]}, "run_times": {"this_property": ["r²SCAN single point with band energies, 3 runs (4 atoms, 686 k-points): from 10 s (bands at 320 k-points) to 16 s (bands at 294 k-points) on 4 vCPUs (AMD EPYC), summing to 37 s.", "BoltzTraP2, band interpolation and Boltzmann transport, 2 runs (4 atoms, 5 bands): 9 s (120 irreducible k-points) and 10 s (294 irreducible k-points) on 4 vCPUs (AMD EPYC).", "Together these used 3.7 vCPU-minutes."]}}